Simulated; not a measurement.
{"material": "P-3m1 TiTe₂(0001) on Fm-3m Ag(111)", "family": "joints between two conductors", "design": {"substrate": "Ag", "film": "TiTe2", "fit": 1}, "method": "One abrupt interface between two stoichiometric slabs in vacuum, at 0 K, with the film strained to the substrate. Indices are on the axes of each space group's standard setting. Each crystal was relaxed beforehand in r²SCAN+rVV10 in VASP. The learned potential PET-MAD ranked its faces and endings, and with D3 chose the arrangement, and but for magnetic metals and some other magnets set the film's thinning and inner displacements and each slab's far face, which DFT holds as they are. r²SCAN+rVV10 in our DFT code (PAW, 480 eV, dipole correction) relaxed up to 6 Å on each side of the interface, and the same atoms of each slab alone, for up to three pairs of endings. The values are those of the pair with the highest work of separation less the cost of its two cuts, which is the potential's less what the bare slabs gain in DFT.", "check_against_measurements": {"summary": "The works were compared with published values for 30 pairs. The 6 pairs of solid elements, whose values rest on estimated surface energies, were 0.27 J/m² off (root mean square), but the 24 of a metal on a carbide, nitride or boride, mostly measured as liquid drops and then raised by 28% (the median by which the solid metals' calculated surface energies exceed their liquids' measured surface tensions), were 1.3 J/m² too high on average, and their differences hardly beat predicting none (1.15 against 1.26 J/m²). The work functions of 41 faces, nearly all of elements, were 0.31 eV off, and 0.11 eV too low on average. Works between other compounds, and the distance, are unchecked. About a fifth of the library was added after this comparison: most of its magnets, ordered alloys and semimetals, every crystal of over 24 atoms, and those with Pr, Nd or a noble gas.", "properties": {"work of separation": {"bar": "missed, with an error in a change of 1.18 J/m², against a bar of 0.45 and 1.44 for predicting no change", "least_change_taken_as_resolved": "1.45 J/m²"}, "contact potential": {"bar": "missed, with an error in a change of 0.41 eV, against a bar of 0.30 and 0.82 for predicting no change", "least_change_taken_as_resolved": "0.45 eV"}}}, "warnings": ["Nothing tests how far the two crystals would react in time, or whether this interface could be grown. Other faces, endings or oxygen contents can give very different values."], "substrate": {"formula": "Ag", "space_group": "Fm-3m", "lattice_lengths_A": [4.083, 4.083, 4.083], "face": "(111)", "cells_in_the_ending": 1, "outer_planes_before_relaxing": "Ag, Ag at 2.4 Å", "bare_work_function_eV": 4.51}, "film": {"formula": "TiTe2", "space_group": "P-3m1", "lattice_lengths_A": [3.782, 3.782, 6.66], "face": "(0001)", "cells_in_the_ending": 1, "outer_planes_before_relaxing": "Te, Ti at 1.7 Å", "on_the_relaxed_bare_face": "each element's outermost atom lies at a depth of 0.0 Å for Te and 1.7 Å for Ti", "note": "The lattice lengths are the unstrained crystal's, and the bare levels the strained film's.", "bare_work_function_eV": 5.05}, "fit": "4 cells of TiTe₂(0001) on 7 of Ag(111), with [2-1-10] along [2-31], in 50.5 Å² and 59 atoms; the film is strained by +1.0% and +1.0% in the plane and −0.8% along its normal", "values": {"work_of_separation_J_per_m2": 0.99, "shortest_distance_across_A": 2.78, "contact_potential_eV": 0.55}, "standard_errors": {}, "definitions": {"work_of_separation_J_per_m2": "The energy to part the interface into two relaxed slabs, with the film still strained.", "shortest_distance_across_A": "The shortest distance between an atom of the substrate and one of the film.", "contact_potential_eV": "The film's work function less the substrate's, on the bare faces that join."}, "search": ["the learned potential PET-MAD, with D3's dispersion, relaxed 32 placings, and has a work of separation of 1.12 J/m² for this one", "TiTe₂ ends, before relaxing and in one cell of its face, in Te, Ti at 1.7 Å"], "other_endings": [], "bonding": "shortest distance across 2.78 Å (Te–Ag, the film's atom first); contacts within 1.17 times their covalent radii and 0.7 Å of both atoms' shortest: Te–Ag 13.9 per nm² at 2.78–3.12 Å", "structure": {"cell_A": [[-1.443, 7.5, 0.0], [-5.774, -5.0, 0.0], [0.0, 0.0, 35.84]], "symbols": "Ag Ag Ag Ag Ag Ag Ag Ag Ag Ag Ag Ag Ag Ag Ag Ag Ag Ag Ag Ag Ag Ag Ag Ag Ag Ag Ag Ag Ag Ag Ag Ag Ag Ag Ag Te Ti Te Te Ti Te Te Ti Te Te Ti Te Te Ti Te Te Ti Te Te Ti Te Te Ti Te", "substrate_atoms": 35, "positions_from_the_learned_potential_A": [[-4.33, -0.83, 6.96], [-4.33, -2.5, 9.31], [-2.89, -1.67, 11.66], [-4.33, -0.84, 14.01], [-4.35, -2.52, 16.36], [-5.77, 1.67, 6.96], [-5.77, -0.0, 9.31], [-4.33, 0.83, 11.66], [-5.78, 1.67, 14.01], [-5.78, -0.01, 16.31], [-2.89, 1.67, 6.96], [-2.89, -0.0, 9.31], [-1.44, 0.83, 11.66], [-2.89, 1.65, 14.01], [-2.89, -0.02, 16.37], [-4.33, 4.17, 6.96], [-4.33, 2.5, 9.31], [-2.89, 3.33, 11.66], [-4.34, 4.16, 14.01], [-4.32, 2.49, 16.35], [-5.77, -3.33, 6.96], [-7.22, 2.5, 9.31], [-5.77, 3.33, 11.66], [-5.79, -3.32, 14.01], [-7.2, 2.51, 16.34], [-1.44, 4.17, 6.96], [-1.44, 2.5, 9.31], [-5.77, -1.67, 11.66], [-1.46, 4.16, 14.01], [-1.47, 2.5, 16.36], [-1.44, -0.83, 6.96], [-2.89, 5.0, 9.31], [-1.44, 5.83, 11.66], [-1.43, -0.83, 14.01], [-2.9, 5.02, 16.34], [-5.06, 1.85, 28.88], [-1.45, 6.42, 27.19], [-5.06, -3.98, 25.5], [-5.06, 1.86, 22.36], [-1.46, 6.44, 20.71], [-5.07, -3.97, 18.98], [-4.34, -1.9, 28.88], [-0.73, 2.67, 27.19], [-5.78, -0.23, 25.5], [-4.35, -1.9, 22.35], [-0.74, 2.68, 20.69], [-5.79, -0.22, 19.04], [-2.17, 4.35, 28.88], [-4.34, 3.92, 27.19], [-2.17, -1.48, 25.5], [-2.18, 4.36, 22.36], [-4.34, 3.94, 20.69], [-2.16, -1.48, 18.98], [-1.45, 0.6, 28.88], [-3.62, 0.17, 27.19], [-2.89, 2.27, 25.5], [-1.45, 0.61, 22.36], [-3.61, 0.19, 20.7], [-2.91, 2.27, 18.97]], "relaxed_positions_A": [[-4.33, -0.83, 6.96], [-4.33, -2.5, 9.31], [-2.89, -1.67, 11.66], [-4.32, -0.84, 14.01], [-4.34, -2.52, 16.34], [-5.77, 1.67, 6.96], [-5.77, -0.0, 9.31], [-4.33, 0.83, 11.66], [-5.77, 1.66, 14.01], [-5.77, -0.02, 16.3], [-2.89, 1.67, 6.96], [-2.89, -0.0, 9.31], [-1.44, 0.83, 11.66], [-2.89, 1.65, 14.0], [-2.88, -0.02, 16.36], [-4.33, 4.17, 6.96], [-4.33, 2.5, 9.31], [-2.89, 3.33, 11.66], [-4.33, 4.16, 14.0], [-4.31, 2.48, 16.34], [-5.77, -3.33, 6.96], [-7.22, 2.5, 9.31], [-5.77, 3.33, 11.66], [-5.78, -3.32, 14.0], [-7.2, 2.5, 16.34], [-1.44, 4.17, 6.96], [-1.44, 2.5, 9.31], [-5.77, -1.67, 11.66], [-1.45, 4.16, 14.01], [-1.46, 2.5, 16.35], [-1.44, -0.83, 6.96], [-2.89, 5.0, 9.31], [-1.44, 5.83, 11.66], [-1.43, -0.83, 14.0], [-2.89, 5.01, 16.33], [-5.06, 1.87, 28.96], [-1.46, 6.45, 27.27], [-5.06, -3.96, 25.58], [-5.05, 1.86, 22.37], [-1.45, 6.45, 20.74], [-5.07, -3.96, 19.01], [-4.34, -1.88, 28.96], [-0.73, 2.69, 27.27], [-5.78, -0.21, 25.58], [-4.34, -1.9, 22.37], [-0.74, 2.69, 20.73], [-5.78, -0.22, 19.07], [-2.18, 4.37, 28.96], [-4.34, 3.94, 27.27], [-2.18, -1.46, 25.58], [-2.18, 4.36, 22.37], [-4.34, 3.94, 20.73], [-2.16, -1.48, 19.01], [-1.45, 0.62, 28.96], [-3.62, 0.19, 27.27], [-2.9, 2.29, 25.58], [-1.45, 0.61, 22.38], [-3.61, 0.19, 20.73], [-2.91, 2.27, 19.0]], "largest_force_eV_per_A": 0.023}, "run_times": ["structure search with the learned potential PET-MAD and D3 (59 atoms): 62 s on 16 vCPUs (Intel Xeon).", "r²SCAN+rVV10 relaxation of a slab in our DFT code, 3 runs (24 to 59 atoms): 56 to 247 s each on 16 vCPUs (Intel Xeon).", "r²SCAN+rVV10 single point of a slab in our DFT code, 3 runs (24 to 59 atoms): 64 to 225 s each on 16 vCPUs (Intel Xeon)."]}